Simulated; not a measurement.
{"formula": "Ca2AlRuO6", "space_group": "P4/mmm", "property": "magnetic ordering temperature, exchange couplings and magnons", "method": {"name": "r²SCAN linear response, with a classical Monte Carlo", "program": "The DFT code and UppASD 6.0.2", "known_error": "On insulators it came within a fifth of the measured ordering temperature for 10 of 16 in our first test, but within a quarter for only 3 of 11 in a second, where it gave 0.5 to 5 times the measured one."}, "notes": ["The spins are turned slightly, with all the electrons free to relax, and the energy is mapped on E = −Σ J e·e over pairs of unit vectors, so a positive J favours parallel spins.", "The magnons are from linear spin-wave theory without anisotropy.", "The response is on a k-mesh of 125 points, with 212 empty bands and a smearing of 0.05 eV.", "Moments on 4d and 5d elements, here Ru, often shrink when they're turned far, which this model leaves out. Of the insulators on which we first tested this response against measurement, only one had such spins.", "The Curie–Weiss temperature is much rougher than an ordering temperature, and can have the wrong sign where couplings compete.", "A coupling's neighbours are the number of such pairs that an atom of its first site has, on average.", "With the same couplings, quantum spins S would have mean-field and Curie–Weiss temperatures (S + 1)/S times as large as these classical ones.", "An element's sites are numbered as they come in the structure.", "The remaining notes are on the crystal's structure and ground state.", "r²SCAN can choose the wrong magnetic order, or give one to a crystal that really has none."], "caution": "The crystal's structure or ground state is in some doubt; see the notes after the results.", "structure": {"cell": {"a": 5.359, "c": 3.788}, "sites": [["Ca", "2e", 0, 0.5, 0.5], ["Al", "1a", 0, 0, 0], ["Ru", "1c", 0.5, 0.5, 0], ["O", "1b", 0, 0, 0.5], ["O", "1d", 0.5, 0.5, 0.5], ["O", "4j", 0.2479, 0.2479, 0]], "relaxed_in": "r²SCAN", "starting_structure": "a calculated one from the Alexandria database"}, "values": {"neel_temperature_K": 335, "mean_field_temperature_K": 556, "curie_weiss_temperature_K": -528, "model_keeps_the_order": true, "magnon_bandwidth_meV": 118, "fastest_magnon_speed_km_per_s": 55, "slowest_magnon_speed_km_per_s": 33, "mean_spins_with_what_they_induce_μB": {"Ru": 2.62}, "chief_couplings": [{"pair": "Ru–Ru", "distance_Å": 3.79, "neighbours": 2, "spins": "opposed", "J_meV": -51.1}, {"pair": "Ru–Ru", "distance_Å": 5.36, "neighbours": 4, "spins": "opposed", "J_meV": -9.8}, {"pair": "Ru–Ru", "distance_Å": 6.56, "neighbours": 8, "spins": "parallel", "J_meV": -0.7}, {"pair": "Ru–Ru", "distance_Å": 7.58, "neighbours": 2, "spins": "parallel", "J_meV": 2.3}, {"pair": "Ru–Ru", "distance_Å": 7.58, "neighbours": 4, "spins": "parallel", "J_meV": 1.4}]}, "ground_state": {"method": "r²SCAN", "program": "dft", "energy_above_hull_meV_per_atom": 60, "magnetic_order": "antiferromagnetic"}, "notes_on_the_results": {"notes": ["In this calculation it is an insulator. The moment on O3 (0.13 μB) counts as induced, and not as a spin.", "All of one atom's couplings add up to: Ru +144 meV. In such a sum each counts as positive where it favours this order. The model fades them out between 7 and 14 Å, and each sum is of the faded ones, though the chief couplings are given whole. In the model, parallel spins lie 140 meV per spin above this order, with the structure held.", "In the model this order is stable against every small turn, so no spiral, canting or other order lies lower.", "The remaining notes are on the crystal's structure and ground state.", "Without a U, the gap in r²SCAN of a compound with moments on an open d shell can be several times too narrow.", "The ground state leaves out spin–orbit coupling, which is strong on Ru, and can change or remove the moments, and with them the order and any gap."]}, "run_times": {"this_property": ["r²SCAN single point (20 atoms, 4×4×4 k-mesh, spin-polarised, light settings): 21 s on 4 vCPUs (Intel Xeon).", "r²SCAN single point with exchange couplings (20 atoms, 5×5×5 k-mesh, spin-polarised): 2.2 min on 16 vCPUs (AMD EPYC).", "UppASD, classical Heisenberg Monte Carlo temperature scan with the model's ground state and spin waves (2 spins and 106 couplings per cell, supercells of some thousands of spins): 30 s on 16 vCPUs (AMD EPYC).", "Together these used 44 vCPU-minutes."]}}